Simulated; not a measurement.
{"material": "amorphous SiO₂/largely crystalline HfO₂ with an oxide layer of 50% Ce and 50% Nb", "family": "dipole layers between amorphous silica and largely crystalline hafnia", "design": {"dopant": "Nb", "codopant": "Ce", "share": 50}, "added_cations_1e14_per_cm2": {"Ce": 3.63, "Nb": 3.63}, "method": "Learned potentials made this structure. NEP89 quenched the two films, and PET-MAD relaxed them, and then, with every mass set to 25 u, melted the middle of the stack at 5000 K, held it at 3200 K for 4.5 ps, cooled it to 1400 K in 9 ps and then to 100 K, and relaxed it. r²SCAN at 500 eV (PAW, Γ point, dipole correction) then relaxed it for up to 12 steps, towards 0.12 eV/Å. Atoms tagged 0 stayed where the potentials put them, and those tagged 2 moved as one body. The undoped stacks' and crystalline oxides' values were calculated beforehand in the DFT code, with the same PAW files. A threshold shift is the vacuum step of a blank, which is the same stack with a layer of HfO₂, less this stack's.", "check_against_measurements": "This method missed its check: for six elements, differences between mean shifts were 0.32 V off, where 0.25 was allowed and predicting no change gives 0.44. That supports a large change's direction, and not its size. The other quantities are unchecked. No measured shift was compared for Ce. No measured shift was compared for Nb.", "limits": "There is no silicon channel, gate metal or fixed charge, and the layer was put at the interface by hand. The potentials have no explicit long-range electrostatics. PET-MAD's energies favour large dipoles more than r²SCAN's do, so it probably exaggerates differences between layers. The slab's free faces can set its gap. The melt's height is fixed by an assumed volume for each oxide, which the added thickness mostly repeats.", "note": "This is one small glass. Its step scatters from glass to glass by 0.6 to 1.2 V, depending on the layer, so only the mean of many is a prediction. A state's shares are as the DFT code divides it among the atoms, and another division would give other shares.", "zero_of_the_shifts": "The blank only adds HfO₂ to HfO₂, which should shift nothing, yet its vacuum step lies 0.26 ± 0.05 V from that of the stack with no layer, for an unknown cause. So the zero of these shifts is unsure by about that much, and those from the blank were mostly more negative than the measured ones.", "threshold_shift_of_all_cells_V": {"mean": -0.477, "standard_error": 0.052, "cells": 123, "mean_from_the_stack_with_no_layer": -0.204}, "r2SCAN": {"vacuum_step_hafnia_less_silica_eV": -0.51, "slab_gap_eV": 1.248, "highest_filled_state_shares": {"O": 0.95, "Si": 0.0, "Hf": 0.05, "Nb": 0.0, "Ce": 0.0}, "lowest_empty_state_shares": {"O": 0.04, "Si": 0.0, "Hf": 0.0, "Nb": 0.0, "Ce": 0.96}, "threshold_shift_V": -1.078, "largest_force_left_eV_per_angstrom": 0.082, "dopants": {"Ce": {"effective_coordination_number": 4.95, "oxygen_bond_angstrom": 2.215, "share_of_its_oxygens_on_Si": 0.33, "share_of_its_oxygens_on_Hf": 0.56}, "Nb": {"effective_coordination_number": 4.81, "oxygen_bond_angstrom": 1.919, "share_of_its_oxygens_on_Si": 0.11, "share_of_its_oxygens_on_Hf": 0.79}}, "Si_O_Si_bridges": 44, "oxygens_on_one_Si": 8, "O_O_bonds": 0}, "structure_from_the_learned_potentials": {"cell_angstrom": [10.5, 10.5, 30.0], "elements": "O Si O O Si O O O O O O O Si Si O O Si Si O O Si O O O O O O Si Si O Si Si O Si Si Si O Si O O O Si Si O O O O O Si Si O O Si Si O O O O O O Si O O O O Si O O O O Si O O O O Hf O O Hf O O O O O O O Hf O O O O O O Hf O O O O Hf O O O Hf Hf O O Hf Hf O O O O O O O O Hf O Hf O Hf Hf O Hf O Hf O Hf O Hf Hf O Hf O O Hf O Hf Hf O O Hf O Hf O O Nb O O O O Ce O Nb O Ce Ce O O O O O Nb O Nb O O Ce O O", "tags": "11101010001001110000010010011111101100010101111100010010000101001011001012222211221111222121212211221211112221111112122212222121211121212221121111111111111111111111111111", "positions_angstrom": [[2.164, 5.675, 10.369], [1.904, 6.912, 11.44], [10.371, 1.691, 10.86], [10.174, 3.996, 5.427], [4.838, 2.781, 11.312], [6.128, 1.006, 5.904], [5.598, 1.792, 10.285], [4.032, 7.667, 8.528], [0.287, 7.834, 7.742], [8.171, 8.088, 8.092], [5.976, 10.303, 12.672], [9.475, 1.37, 5.818], [5.433, 10.312, 6.799], [2.942, 4.37, 9.705], [9.815, 8.377, 10.015], [8.341, 7.729, 12.22], [9.619, 8.668, 8.492], [2.504, 10.096, 7.06], [2.319, 4.42, 5.805], [2.261, 8.677, 6.258], [0.765, 8.012, 6.198], [6.943, 6.86, 10.188], [1.303, 0.606, 6.687], [10.314, 9.224, 5.587], [7.029, 5.537, 12.596], [5.412, 8.695, 6.481], [7.575, 3.194, 5.728], [3.316, 6.042, 14.185], [4.972, 9.169, 12.066], [4.285, 4.118, 10.569], [6.99, 6.931, 11.802], [8.982, 0.94, 11.254], [10.051, 4.178, 10.05], [4.936, 7.294, 7.224], [6.091, 4.563, 13.502], [0.527, 3.157, 10.818], [6.409, 2.52, 8.031], [6.594, 1.3, 9.092], [6.242, 6.45, 7.671], [1.911, 3.134, 9.976], [8.523, 5.543, 8.65], [9.683, 8.369, 11.599], [10.264, 0.127, 6.471], [7.993, 0.935, 9.918], [0.648, 3.844, 12.295], [5.798, 1.474, 14.749], [6.76, 4.131, 14.903], [4.613, 9.389, 10.48], [9.132, 2.937, 6.135], [0.816, 5.0, 6.059], [6.099, 10.469, 8.282], [2.376, 8.187, 10.6], [6.217, 2.586, 6.406], [9.75, 4.507, 8.524], [0.212, 2.766, 14.921], [9.269, 3.171, 7.739], [0.504, 5.069, 7.657], [4.152, 6.164, 6.347], [0.719, 6.55, 5.494], [3.63, 1.97, 12.031], [3.755, 4.588, 6.578], [5.657, 7.717, 12.265], [2.544, 9.824, 8.652], [3.454, 4.271, 8.141], [9.479, 9.968, 11.903], [7.463, 6.754, 8.664], [5.782, 3.281, 12.541], [8.291, 1.606, 12.544], [3.888, 0.28, 6.658], [4.923, 3.544, 6.079], [3.424, 8.786, 9.551], [9.679, 10.195, 7.934], [1.217, 2.358, 17.434], [2.73, 2.336, 22.554], [0.004, 2.328, 22.748], [4.134, 7.577, 23.044], [2.762, 0.579, 24.504], [8.014, 0.58, 24.505], [10.412, 3.817, 18.822], [6.462, 2.335, 18.894], [10.498, 5.824, 22.753], [8.008, 4.078, 24.519], [9.318, 5.566, 18.777], [5.761, 9.405, 19.011], [4.086, 4.098, 20.992], [0.418, 7.372, 12.02], [9.381, 4.075, 23.044], [2.758, 4.076, 24.514], [0.324, 0.573, 24.563], [2.721, 6.636, 12.803], [2.722, 5.822, 22.556], [3.902, 0.401, 20.738], [7.972, 5.822, 22.558], [8.283, 5.882, 20.445], [7.981, 2.338, 22.558], [0.005, 9.322, 22.745], [6.604, 0.632, 20.647], [6.788, 4.483, 20.4], [1.472, 2.327, 24.136], [8.011, 7.575, 24.509], [3.187, 10.245, 18.233], [5.57, 7.582, 24.573], [3.275, 8.85, 16.561], [10.344, 0.122, 19.506], [1.048, 1.592, 20.068], [9.339, 3.934, 20.769], [4.134, 4.079, 23.043], [6.723, 2.33, 24.141], [5.251, 9.327, 22.752], [9.086, 3.712, 16.975], [5.228, 8.862, 16.319], [1.102, 9.209, 20.018], [9.021, 7.705, 20.963], [2.877, 7.713, 18.187], [7.326, 6.649, 17.046], [0.32, 7.576, 24.568], [9.798, 1.826, 16.497], [5.574, 0.579, 24.566], [9.386, 7.573, 23.041], [5.567, 4.078, 24.572], [7.447, 9.115, 20.469], [4.14, 0.58, 23.04], [2.759, 7.575, 24.511], [6.718, 5.828, 24.144], [5.255, 2.331, 22.751], [2.594, 2.73, 20.484], [5.248, 5.83, 22.757], [9.087, 5.769, 16.706], [2.729, 9.326, 22.555], [5.107, 5.712, 20.288], [7.853, 2.351, 20.37], [0.735, 5.103, 17.193], [1.471, 9.323, 24.136], [6.681, 7.143, 20.134], [7.981, 9.326, 22.556], [3.015, 9.037, 19.973], [0.317, 4.074, 24.57], [9.391, 0.575, 23.038], [6.721, 9.327, 24.138], [2.242, 4.856, 14.628], [8.086, 9.125, 15.681], [1.467, 5.822, 24.14], [4.04, 7.473, 20.844], [6.948, 8.552, 17.241], [2.95, 0.418, 15.742], [5.134, 1.058, 17.291], [2.999, 1.686, 17.168], [3.672, 9.42, 13.007], [9.045, 0.519, 20.948], [1.423, 8.846, 15.517], [9.267, 2.02, 18.826], [2.722, 5.483, 17.489], [9.73, 5.493, 14.703], [0.505, 4.326, 14.116], [10.466, 10.498, 17.425], [6.238, 2.82, 16.574], [4.067, 0.882, 13.79], [4.708, 5.333, 13.852], [3.722, 2.224, 18.951], [1.732, 4.271, 19.531], [8.366, 9.375, 18.755], [3.789, 3.16, 16.372], [5.23, 0.769, 19.228], [7.872, 1.453, 16.182], [10.229, 9.225, 16.045], [9.927, 7.578, 16.83], [4.561, 5.358, 18.439], [7.667, 0.339, 14.163], [3.352, 6.918, 15.546], [9.844, 0.332, 14.939]]}, "structure_after_r2SCAN": {"cell_angstrom": [10.5, 10.5, 30.0], "elements": "O Si O O Si O O O O O O O Si Si O O Si Si O O Si O O O O O O Si Si O Si Si O Si Si Si O Si O O O Si Si O O O O O Si Si O O Si Si O O O O O O Si O O O O Si O O O O Si O O O O Hf O O Hf O O O O O O O Hf O O O O O O Hf O O O O Hf O O O Hf Hf O O Hf Hf O O O O O O O O Hf O Hf O Hf Hf O Hf O Hf O Hf O Hf Hf O Hf O O Hf O Hf Hf O O Hf O Hf O O Nb O O O O Ce O Nb O Ce Ce O O O O O Nb O Nb O O Ce O O", "tags": "11101010001001110000010010011111101100010101111100010010000101001011001012222211221111222121212211221211112221111112122212222121211121212221121111111111111111111111111111", "positions_angstrom": [[2.141, 5.635, 10.34], [1.908, 6.86, 11.424], [10.397, 1.613, 10.776], [10.174, 3.996, 5.427], [4.821, 2.73, 11.281], [6.128, 1.006, 5.904], [5.553, 1.745, 10.245], [4.032, 7.667, 8.528], [0.287, 7.834, 7.742], [8.171, 8.088, 8.092], [6.046, 10.204, 12.553], [9.475, 1.37, 5.818], [5.433, 10.312, 6.799], [2.939, 4.341, 9.691], [9.822, 8.328, 10.006], [8.355, 7.68, 12.234], [9.619, 8.668, 8.492], [2.504, 10.096, 7.06], [2.319, 4.42, 5.805], [2.261, 8.677, 6.258], [0.765, 8.012, 6.198], [6.958, 6.855, 10.188], [1.303, 0.606, 6.687], [10.314, 9.224, 5.587], [7.108, 5.417, 12.516], [5.412, 8.695, 6.481], [7.575, 3.194, 5.728], [3.395, 5.831, 14.072], [5.008, 9.071, 12.037], [4.268, 4.088, 10.581], [7.018, 6.849, 11.8], [8.998, 0.917, 11.219], [10.06, 4.136, 10.04], [4.936, 7.294, 7.224], [6.193, 4.418, 13.43], [0.552, 3.08, 10.743], [6.409, 2.52, 8.031], [6.594, 1.3, 9.092], [6.242, 6.45, 7.671], [1.922, 3.081, 9.887], [8.523, 5.543, 8.65], [9.688, 8.316, 11.583], [10.264, 0.127, 6.471], [7.99, 0.943, 9.904], [0.744, 3.71, 12.225], [5.964, 1.279, 14.628], [6.837, 3.969, 14.833], [4.618, 9.321, 10.47], [9.132, 2.937, 6.135], [0.816, 5.0, 6.059], [6.099, 10.469, 8.282], [2.371, 8.147, 10.596], [6.217, 2.586, 6.406], [9.75, 4.507, 8.524], [0.384, 2.433, 14.763], [9.269, 3.171, 7.739], [0.504, 5.069, 7.657], [4.152, 6.164, 6.347], [0.719, 6.55, 5.494], [3.615, 1.919, 11.999], [3.755, 4.588, 6.578], [5.676, 7.612, 12.272], [2.544, 9.824, 8.652], [3.454, 4.271, 8.141], [9.445, 9.919, 11.862], [7.463, 6.754, 8.664], [5.834, 3.144, 12.478], [8.357, 1.558, 12.54], [3.888, 0.28, 6.658], [4.923, 3.544, 6.079], [3.408, 8.767, 9.548], [9.679, 10.195, 7.934], [1.353, 2.047, 17.263], [2.855, 1.934, 22.358], [0.129, 1.925, 22.552], [4.259, 7.175, 22.848], [2.887, 0.177, 24.309], [8.139, 0.177, 24.309], [10.541, 3.44, 18.646], [6.594, 1.951, 18.743], [10.623, 5.422, 22.557], [8.133, 3.676, 24.323], [9.479, 5.209, 18.606], [5.925, 9.034, 18.805], [4.212, 3.717, 20.794], [0.43, 7.339, 12.013], [9.506, 3.672, 22.848], [2.883, 3.674, 24.318], [0.448, 0.17, 24.367], [2.737, 6.523, 12.765], [2.847, 5.42, 22.36], [4.041, 0.022, 20.55], [8.097, 5.42, 22.362], [8.412, 5.502, 20.263], [8.106, 1.936, 22.362], [0.13, 8.92, 22.549], [6.735, 0.232, 20.475], [6.918, 4.107, 20.195], [1.597, 1.925, 23.94], [8.136, 7.173, 24.313], [3.368, 9.916, 18.084], [5.695, 7.18, 24.378], [3.439, 8.556, 16.387], [10.474, -0.257, 19.302], [1.17, 1.243, 19.85], [9.466, 3.536, 20.568], [4.259, 3.676, 22.847], [6.848, 1.928, 23.945], [5.376, 8.924, 22.556], [9.23, 3.37, 16.803], [5.384, 8.544, 16.124], [1.233, 8.845, 19.823], [9.161, 7.318, 20.758], [3.008, 7.403, 18.022], [7.45, 6.323, 16.912], [0.445, 7.173, 24.372], [9.951, 1.482, 16.326], [5.699, 0.176, 24.37], [9.511, 7.171, 22.845], [5.692, 3.676, 24.376], [7.6, 8.726, 20.285], [4.265, 0.178, 22.844], [2.884, 7.173, 24.315], [6.843, 5.425, 23.948], [5.38, 1.929, 22.555], [2.718, 2.369, 20.3], [5.372, 5.428, 22.561], [9.201, 5.442, 16.57], [2.854, 8.923, 22.359], [5.246, 5.327, 20.108], [8.0, 1.944, 20.19], [0.857, 4.767, 16.973], [1.596, 8.92, 23.94], [6.814, 6.769, 19.956], [8.106, 8.923, 22.36], [3.138, 8.657, 19.815], [0.442, 3.672, 24.374], [9.516, 0.172, 22.842], [6.846, 8.925, 23.942], [2.391, 4.596, 14.502], [8.221, 8.83, 15.489], [1.592, 5.42, 23.944], [4.164, 7.079, 20.645], [7.103, 8.23, 17.058], [3.088, 0.083, 15.607], [5.29, 0.694, 17.113], [3.121, 1.337, 17.044], [3.74, 9.341, 13.008], [9.181, 0.128, 20.75], [1.574, 8.522, 15.32], [9.394, 1.634, 18.609], [2.814, 5.211, 17.365], [9.81, 5.196, 14.57], [0.631, 4.058, 14.064], [10.665, 10.156, 17.23], [6.363, 2.507, 16.466], [4.152, 0.827, 13.73], [4.804, 5.203, 13.698], [3.876, 1.889, 18.774], [1.86, 3.921, 19.335], [8.523, 9.028, 18.564], [3.924, 2.731, 16.12], [5.369, 0.379, 19.06], [8.014, 1.138, 16.025], [10.385, 8.898, 15.845], [10.056, 7.252, 16.617], [4.677, 4.976, 18.256], [7.786, 0.074, 14.03], [3.467, 6.648, 15.457], [9.987, 0.012, 14.757]]}, "run_times": ["melt and quench of 2 cells with the learned potential PET-MAD, 64 runs (170 atoms): 2,594 to 6,460 s each on 4 vCPUs (AMD EPYC, Intel Xeon).", "r²SCAN relaxation, 128 runs (170 atoms): 470 to 13,228 s each on 16 vCPUs (AMD EPYC, Intel Xeon).", "HSE06 single point, 4 runs (170 atoms): 803 to 1,091 s each on 16 vCPUs (AMD EPYC)."]}